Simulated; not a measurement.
{"formula": "Hf2Pt3Cu", "space_group": "P4mm", "property": "Bader charges", "method": {"name": "r²SCAN, with Bader's analysis of the density", "program": "our DFT code", "known_error": "In our tests on over 100 crystals, our DFT code's and VASP's mean charges of an element differed by 0.01 e in the median, and by about 0.3 e at most, in perchlorates, where our DFT code's match a calculation with all the electrons."}, "notes": ["Sites are numbered by element in the order of the structure's list, and are given only where an element's atoms differ by 0.05 e or more.", "A Bader charge is not an oxidation state: in a salt it's usually smaller, and in an alloy it also counts how the atoms share the space.", "Our own script averages the atoms' charges, and gives any maximum of the density on a bond between two like atoms of a non-metal or metalloid to those atoms.", "Electrons between the atoms, as in an electride, count as an atom's unless the density has a maximum there.", "The values leave out spin–orbit coupling."], "values": {"mean_charges_e": {"Hf": 1.88, "Pt": -1.19, "Cu": -0.2}, "charges_of_unlike_sites_e": {"Hf1": 1.85, "Hf2": 1.92, "Pt1": -1.1, "Pt2": -1.25, "Pt3": -1.23}, "mean_basin_volumes_Å3": {"Hf": 12.2, "Pt": 20.7, "Cu": 13.5}}, "structure": {"cell": {"a": 3.437, "c": 8.462}, "sites": [["Hf", "1a", 0, 0, 0], ["Hf", "1b", 0.5, 0.5, 0.4968], ["Pt", "1a", 0, 0, 0.3401], ["Pt", "1a", 0, 0, 0.676], ["Pt", "1b", 0.5, 0.5, 0.1428], ["Cu", "1b", 0.5, 0.5, 0.8252]], "relaxed_in": "r²SCAN", "starting_structure": "a calculated one from the Open Quantum Materials Database"}, "ground_state": {"method": "r²SCAN", "program": "our DFT code", "energy_above_hull_meV_per_atom": 24, "magnetic_order": "none"}, "run_times": {"this_property": ["Our DFT code, r²SCAN single point with Bader charges (6 atoms, 800 k-points): 19 s on 4 vCPUs (AMD EPYC)."]}}